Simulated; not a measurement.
{"material": "HfO2 with Sr on 3.12% of the cation sites and compensating vacancies on 1.56% of the O sites, as a (001) film at +2% biaxial strain", "series": ["Fluorite oxides with 1 Sr on cation sites and 1 anion vacancy, in a cell of 32 formula units, as a (001) film at +2% strain: the host changes", "HfO2 with 1 Sr on cation sites and 1 anion vacancy, in a cell of 32 formula units, as a (001) film: the strain changes", "HfO2 with 1 X on cation sites and 1 anion vacancy, in a cell of 32 formula units, as a (001) film at +2% strain: the element X changes", "HfO2 with n Sr on cation sites and n anion vacancies, in a cell of 32 formula units, as a (001) film at +2% strain: the number n changes"], "method": "Plane-wave PAW DFT in our DFT code, with static nuclei, in a neutral periodic cell of 32 formula units, Hf31SrO63. Structures were searched with the learned potential PET-MAD, which also proposed the steps, and relaxed on r²SCAN+rVV10's forces at the k-point (¼, ¼, ¼). Values in r²SCAN, PBEsol and LDA are each relaxed again in that functional, on its own lattice, and HSE06's are single points on the r²SCAN+rVV10 structures. Energies, gaps and charges are taken on four k-points that include Γ, after a search for lower electronic states, which also tries spin in the main method, and in the others if the gap is narrow. A gap is between the last filled and the first empty level there, a defect's included. The smooth cutoff is centred at 570 eV, or 510 eV in HSE06. The film is a bulk cell with no surfaces, whose plane is held at this strain from the same composition's stress-free polar phase (positive is tensile). It can stretch and shear out of that plane. The polar phase's long axis is a, its polar and spacer layers alternate along b, and its polar axis is c. Space groups are those of the pure oxides. The starting state was tested for a plateau by relaxing its atoms further, towards 0.001 eV/Å, and then its cell if they moved, and any fall of over 0.5 meV per formula unit was kept. The reversed states and any minimum on a route weren't tested so. The cations are in one fixed quasi-random arrangement. Coordinations are Hoppe's effective ones, with their weighted bond lengths. The dopants' and vacancies' sites aren't searched again in the reversed state, so it can differ in energy. Uniform reversal is a climbing elastic band on which the rows of anions along c are held in step, as is the ions' net shift along a and b. The atoms are otherwise free. A barrier is its top over the starting state. That top wasn't tested for a second unstable direction, so a lower way may lie beside it. The polarisation is half the charge that a reversal moves along c, by Berry phases. Those phases, and the images' and the reversed state's energies, are at (¼, ¼, ¼). The steepest slope is the field along c at which the band's own path would run downhill throughout. Nothing is relaxed in a field, so it only estimates the intrinsic coercive field. Real films switch by nuclei and moving walls, at lower fields. The free path holds no atoms, and its barrier depends on the cell's size. It was searched with PET-MAD, on which its way between the saddles rests. The other methods have only the saddle that is highest in the main one.", "known_errors": ["The checks against measurements give mean differences, for r²SCAN+rVV10 unless another method is named. Our marks were set beforehand. A value's is in brackets, and changes between compositions or stresses have to be within 50% of their size, with 80% going the right way.", "The polarisation by the tetragonal route, against spontaneous ones inferred from Y-doped HfO2 films: 12% off on 3 values (mark 20%). This met our marks.", "That polarisation, against √3 times the remanent one of (111) HfO2 films with Ce, Y or Zr: 2.1 times as large on 5 values (mark 20%); the changes are 46% off; 2 of 2 go the right way. This missed our marks. A remanent value counts only the part of a film that is polar and switches.", "The steepest slope of a uniform reversal's energy against its polarisation, on the route where it's least, against the coercive fields along c of (111) HfO2 films with Ce, Y or Zr: 7.7 times as large on 5 values (mark 50%). This missed our marks. Films switch by nuclei and moving walls.", "Barriers have no measured values. Other dopants weren't checked, nor the effects of vacancies or strain.", "VASP's r²SCAN+rVV10 differs by 4% on 22 barriers (of 74 meV per formula unit on average).", "In undoped crystals, on 24 barriers (of 106 meV per formula unit on average), the differences from the RPA are 5% for r²SCAN+rVV10, 7% for r²SCAN, 5% for PBEsol, 9% for LDA and 12% for HSE06.", "The free path is searched twice, the second time harder, and the lower sound one is kept. ", "Our DFT code warns that the Berry phases' mesh is coarse, but 2×2×4 k-points changed 15 polarisations by 0.3% at most.", "Another quasi-random arrangement of the dopants changed 48 uniform barriers by 11% on average, and 37 meV per formula unit at most."], "doubts": ["Some of these results are doubtful; see the notes after them."], "starting_state": {"r²SCAN+rVV10": {"a_b_c_A": [5.348, 5.123, 5.01], "volume_per_cation_site_A3": 34.32, "by_element": {"Sr": {"coordination": 6.3, "bond_A": 2.456, "bader_charge_e": 1.59}, "Hf": {"coordination": 6.5, "bond_A": 2.139, "bader_charge_e": 2.73}, "O": {"coordination": 3.3, "bond_A": 2.141, "bader_charge_e": -1.37}}, "mean_anion_shifts_from_fluorite_A": {"tetragonal_along_a": 0.369, "polar_along_c": 0.258, "antipolar_along_c": 0.268}, "mean_stress_in_the_plane_GPa": 8.2}, "gap_eV": {"r²SCAN+rVV10": 4.01, "HSE06": 5.14}}, "uniform_reversal": {"by the tetragonal structure": {"motion": "The threefold oxygens go back through their fluorite sites, and the same layers end polar.", "barrier_meV_per_formula_unit": {"r²SCAN+rVV10": 60.8, "r²SCAN": 52.7, "LDA": 63.5, "HSE06": 53.6}, "polarisation_uC_per_cm2": {"r²SCAN+rVV10": 42.0, "r²SCAN": 39.2, "PBEsol": 42.6, "LDA": 46.2}, "reversed_state's_energy_meV_per_formula_unit": {"r²SCAN+rVV10": 23.1, "r²SCAN": 21.2, "PBEsol": 19.6, "LDA": 21.3}, "no_field": "In r²SCAN+rVV10, r²SCAN, PBEsol and LDA the band takes another way, or is too irregular for one.", "r²SCAN+rVV10": {"tetragonal_minimum": "none, so the band may pass by other structures", "note": "A structure on the way lies below both polar states, so they're only metastable against it.", "anions'_mean_travel_against_the_cations_A": 0.491, "effective_charge_of_an_anion_over_that_travel_e": -1.86, "images": {"charge_switched_uC_per_cm2": [0.0, 4.8, 10.2, 14.9, 18.4, 23.2, 27.9, 36.2, 44.2, 39.8, 38.4, 38.3, 38.5, 39.3, 42.0, 43.9, 45.3, 46.7, 49.2, 51.9, 44.0, 59.9, 63.3, 69.0, 74.6, 79.6, 84.0], "energy_meV_per_formula_unit": [0.0, 6.5, 13.0, 8.4, -0.2, -1.6, -5.7, -23.0, -38.9, -10.5, 14.4, 40.1, 56.8, 60.8, 58.5, 57.3, 59.3, 58.3, 49.8, 33.1, -9.0, 19.6, 23.7, 31.7, 32.0, 27.7, 23.1], "largest_force_left_eV_per_A": 0.06}}, "top": {"r²SCAN+rVV10": {"a_b_c_A": [5.348, 5.123, 5.044], "angles_deg": [90.3, 87.2, 90.0], "volume_per_cation_site_A3": 34.5, "by_element": {"Sr": {"coordination": 6.5, "bond_A": 2.445, "bader_charge_e": 1.59}, "Hf": {"coordination": 6.0, "bond_A": 2.113, "bader_charge_e": 2.73}, "O": {"coordination": 3.0, "bond_A": 2.117, "bader_charge_e": -1.37}}, "mean_anion_shifts_from_fluorite_A": {"tetragonal_along_a": 0.344, "polar_along_c": 0.028, "antipolar_along_c": 0.064}, "mean_stress_in_the_plane_GPa": 4.9}, "gap_eV": {"r²SCAN+rVV10": 4.6, "HSE06": 5.74}}}, "with the layers changing roles": {"motion": "The spacer layers turn polar as the polar ones turn into spacers. Halfway is the Pbcn structure, or the tetragonal one where the antipolar shift vanishes.", "barrier_meV_per_formula_unit": {"r²SCAN+rVV10": 20.7, "r²SCAN": 14.0, "PBEsol": 17.7, "LDA": 26.7, "HSE06": 14.1}, "HSE06_along_the_band": {"about": "The r²SCAN+rVV10 top is image 10, where the start is 0. HSE06 was run on each inner image whose r²SCAN+rVV10 energy over the start is positive and exceeds 80% of HSE06's at that top, and its highest counts as its top. Its own path wasn't relaxed.", "energy_by_image_meV_per_formula_unit": {"2": 6.8, "3": 5.7, "9": 6.3, "10": 14.1, "11": 13.5, "the band's end": 11.9}}, "polarisation_uC_per_cm2": {"r²SCAN+rVV10": 42.2, "r²SCAN": 39.3, "PBEsol": 42.7, "LDA": 46.5}, "steepest_slope_as_a_field_there_and_back_MV_per_cm": {"r²SCAN+rVV10": [20.2, 14.2], "r²SCAN": [22.1, 13.2], "PBEsol": [21.1, 15.7], "LDA": [20.5, 16.0]}, "reversed_state's_energy_meV_per_formula_unit": {"r²SCAN+rVV10": 13.4, "r²SCAN": 11.4, "PBEsol": 12.8, "LDA": 15.8}, "antipolar_shift_near_halfway_A": {"r²SCAN+rVV10": 0.27, "r²SCAN": 0.27, "PBEsol": 0.27, "LDA": 0.26}, "r²SCAN+rVV10": {"note": "A structure on the way lies below both polar states, so they're only metastable against it.", "anions'_mean_travel_against_the_cations_A": 0.493, "effective_charge_of_an_anion_over_that_travel_e": -1.86, "images": {"charge_switched_uC_per_cm2": [0.0, 3.7, 8.4, 12.9, 19.6, 28.6, 38.2, 49.2, 58.0, 69.3, 77.4, 80.9, 84.5], "energy_meV_per_formula_unit": [0.0, 4.3, 12.1, 13.3, -1.7, -5.2, -27.6, -27.5, 7.6, 16.0, 20.6, 17.6, 13.4], "largest_force_left_eV_per_A": 0.07}}, "top": {"r²SCAN+rVV10": {"a_b_c_A": [5.348, 5.123, 5.045], "angles_deg": [90.4, 87.8, 90.0], "volume_per_cation_site_A3": 34.53, "by_element": {"Sr": {"coordination": 6.0, "bond_A": 2.418, "bader_charge_e": 1.59}, "Hf": {"coordination": 6.3, "bond_A": 2.122, "bader_charge_e": 2.73}, "O": {"coordination": 3.2, "bond_A": 2.127, "bader_charge_e": -1.37}}, "mean_anion_shifts_from_fluorite_A": {"tetragonal_along_a": 0.391, "polar_along_c": -0.194, "antipolar_along_c": 0.279}, "mean_stress_in_the_plane_GPa": 5.2}, "gap_eV": {"r²SCAN+rVV10": 4.22, "HSE06": 5.37}}}, "across the cation planes": {"motion": "The threefold oxygens go on through a plane of cations, by the Pbcm structure. That moves charge the opposite way to the other two routes.", "barrier_meV_per_formula_unit": {"r²SCAN+rVV10": 164.9, "r²SCAN": 183.4, "PBEsol": 165.8, "LDA": 155.0, "HSE06": 199.7}, "polarisation_uC_per_cm2": {"r²SCAN+rVV10": 68.9, "r²SCAN": 71.2, "PBEsol": 68.6, "LDA": 66.8}, "steepest_slope_as_a_field_there_and_back_MV_per_cm": {"r²SCAN+rVV10": [17.2, 17.2], "r²SCAN": [18.2, 18.1], "PBEsol": [17.4, 17.4], "LDA": [17.5, 17.4]}, "reversed_state's_energy_meV_per_formula_unit": {"r²SCAN+rVV10": 0.0, "r²SCAN": 0.0, "PBEsol": -0.1, "LDA": -0.1}, "r²SCAN+rVV10": {"anions'_mean_travel_against_the_cations_A": 0.718, "effective_charge_of_an_anion_over_that_travel_e": -2.09, "images": {"charge_switched_uC_per_cm2": [0.0, 7.9, 18.0, 31.7, 49.2, 68.8, 88.6, 106.1, 119.8, 129.9, 137.8], "energy_meV_per_formula_unit": [0.0, 9.2, 40.9, 90.8, 141.6, 164.6, 141.4, 90.4, 40.5, 9.0, 0.0], "largest_force_left_eV_per_A": 0.04}}, "top": {"r²SCAN+rVV10": {"a_b_c_A": [5.348, 5.123, 4.849], "volume_per_cation_site_A3": 33.21, "by_element": {"Sr": {"coordination": 6.5, "bond_A": 2.484, "bader_charge_e": 1.59}, "Hf": {"coordination": 6.3, "bond_A": 2.139, "bader_charge_e": 2.72}, "O": {"coordination": 3.1, "bond_A": 2.131, "bader_charge_e": -1.36}}, "mean_anion_shifts_from_fluorite_A": {"tetragonal_along_a": 0.355, "polar_along_c": 0.596, "antipolar_along_c": 0.596}, "mean_stress_in_the_plane_GPa": 8.9}, "gap_eV": {"r²SCAN+rVV10": 3.54, "HSE06": 4.67}}}}, "easiest_uniform_route": {"r²SCAN+rVV10": "with the layers changing roles", "r²SCAN": "with the layers changing roles", "LDA": "with the layers changing roles", "HSE06": "with the layers changing roles"}, "lowest_free_path_found": {"search": "PET-MAD relaxed 14 paths, towards 3 reversed states. The one that was kept, by its r²SCAN+rVV10 top, began as the route with the layers changing roles, taken as a moving front. It has 2 high summits in PET-MAD, of which r²SCAN+rVV10 refined 1.", "barrier_meV_per_formula_unit": {"r²SCAN+rVV10": 19.7, "r²SCAN": 13.4, "PBEsol": 16.9, "LDA": 25.4, "HSE06": 13.4}, "note": "Its rows of oxygen are in step at its top, as at a saddle of uniform reversal, though a single atom can lead the motion there.", "PET-MAD": {"deepest_well_on_the_way_under_both_polar_states_meV_per_formula_unit": 63}, "r²SCAN+rVV10": {"barrier_eV_per_cell": 0.63, "rows_of_oxygen_at_the_top": {"under a fifth of the way": 0, "on their way": 0, "over four fifths of the way": 16}}, "top": {"r²SCAN+rVV10": {"a_b_c_A": [5.348, 5.123, 5.044], "angles_deg": [90.4, 87.9, 90.0], "volume_per_cation_site_A3": 34.52, "by_element": {"Sr": {"coordination": 6.0, "bond_A": 2.418, "bader_charge_e": 1.59}, "Hf": {"coordination": 6.3, "bond_A": 2.123, "bader_charge_e": 2.73}, "O": {"coordination": 3.2, "bond_A": 2.127, "bader_charge_e": -1.37}}, "mean_anion_shifts_from_fluorite_A": {"tetragonal_along_a": 0.391, "polar_along_c": -0.197, "antipolar_along_c": 0.281}, "mean_stress_in_the_plane_GPa": 5.3}, "gap_eV": {"r²SCAN+rVV10": 4.22, "HSE06": 5.37}}}, "changes": {"from": "HfO2 with Sr on 3.12% of the cation sites and compensating vacancies on 1.56% of the O sites, as a (001) film at 0% biaxial strain", "the barrier to uniform reversal by the tetragonal structure, in meV per formula unit": {"r²SCAN+rVV10": -15.7, "r²SCAN": -21.3, "LDA": -5.2, "HSE06": -17.1, "methods_agree_on_the_sign": "yes among these, but there is no value in PBEsol"}, "the barrier to uniform reversal with the layers changing roles, in meV per formula unit": {"r²SCAN+rVV10": -56.2, "r²SCAN": -32.4, "PBEsol": -31.4, "LDA": -44.1, "HSE06": -56.1, "methods_agree_on_the_sign": "yes", "note": "The other case's record lists a doubt on this."}, "the barrier to uniform reversal across the cation planes, in meV per formula unit": {"r²SCAN+rVV10": 1.8, "r²SCAN": 8.2, "PBEsol": 2.2, "LDA": -5.1, "HSE06": 9.5, "methods_agree_on_the_sign": "no"}, "the barrier on the lowest free path found, in meV per formula unit": {"r²SCAN+rVV10": -16.3, "r²SCAN": -23.5, "PBEsol": -17.1, "LDA": -9.9, "HSE06": -25.0, "methods_agree_on_the_sign": "yes", "note": "The two paths lead to different reversed states, by different routes, which the methods can rank differently. The two paths differ in kind, as only one has its rows in step at its top."}, "the polarisation that reverses by the tetragonal structure, in μC/cm²": {"r²SCAN+rVV10": -7.3, "r²SCAN": -8.3, "PBEsol": -7.0, "LDA": -5.7, "methods_agree_on_the_sign": "yes"}, "the polarisation that reverses across the cation planes, in μC/cm²": {"r²SCAN+rVV10": 3.1, "r²SCAN": 4.1, "PBEsol": 2.9, "LDA": 1.4, "methods_agree_on_the_sign": "yes"}}, "r²SCAN+rVV10_structure_at_the_top_with_the_layers_changing_roles": {"cell_A": [[10.696, 0.0, 0.0], [0.0, 10.246, 0.0], [0.39, -0.064, 10.083]], "fractional_positions": {"Sr": "0.0033 0.9882 0.0172", "Hf": "0.0169 0.9984 0.5384; 0.9830 0.2455 0.2713; 0.9808 0.2658 0.7837; 0.0114 0.4927 0.0414; 0.0244 0.4851 0.5244; 0.9841 0.7644 0.2858; 0.0061 0.7262 0.7486; 0.2285 0.9918 0.2780; 0.2316 0.0082 0.7682; 0.2615 0.2566 0.0377; 0.2756 0.2622 0.5246; 0.2345 0.5098 0.2663; 0.2325 0.4878 0.7894; 0.2702 0.7653 0.0280; 0.2634 0.7654 0.5336; 0.5269 0.9907 0.0282; 0.5125 0.9904 0.5379; 0.4841 0.2400 0.2683; 0.4820 0.2599 0.7832; 0.5097 0.4897 0.0382; 0.5200 0.4871 0.5306; 0.4788 0.7584 0.2831; 0.4833 0.7385 0.7666; 0.7291 0.9955 0.2867; 0.7359 0.0168 0.7673; 0.7616 0.2682 0.0417; 0.7713 0.2655 0.5316; 0.7317 0.5089 0.2815; 0.7353 0.5004 0.7888; 0.7620 0.7509 0.0416; 0.7638 0.7654 0.5420", "O": "0.1748 0.1068 0.1216; 0.0627 0.0937 0.3604; 0.1862 0.0938 0.5867; 0.0696 0.1006 0.8208; 0.1085 0.3669 0.1665; 0.1689 0.3857 0.4150; 0.1147 0.3594 0.6582; 0.1335 0.3540 0.9137; 0.1771 0.5954 0.0972; 0.0652 0.5991 0.3554; 0.1606 0.6145 0.6320; 0.0682 0.5860 0.8657; 0.1233 0.8454 0.1634; 0.1347 0.8616 0.4106; 0.1149 0.8654 0.6537; 0.1653 0.8634 0.8954; 0.4286 0.1544 0.0956; 0.3168 0.1556 0.3503; 0.4271 0.1542 0.6155; 0.3171 0.1567 0.8618; 0.3597 0.3873 0.1609; 0.4186 0.3694 0.4122; 0.3630 0.3961 0.6574; 0.3858 0.3941 0.9089; 0.4188 0.6482 0.1205; 0.3128 0.6591 0.3632; 0.4208 0.6516 0.5984; 0.3217 0.6483 0.8555; 0.3642 0.8978 0.1551; 0.3863 0.8921 0.4104; 0.3641 0.8893 0.6604; 0.4278 0.8654 0.9134; 0.6710 0.1052 0.1221; 0.5619 0.0899 0.3616; 0.6759 0.0988 0.5953; 0.5682 0.0985 0.8522; 0.6083 0.3643 0.1633; 0.6639 0.3813 0.4171; 0.6144 0.3612 0.6620; 0.6355 0.3657 0.9106; 0.6703 0.5956 0.1099; 0.5630 0.5993 0.3597; 0.6703 0.6069 0.6233; 0.5757 0.6049 0.8725; 0.6071 0.8551 0.1582; 0.6374 0.8601 0.4152; 0.6141 0.8658 0.6689; 0.7008 0.9006 0.9268; 0.9160 0.1763 0.1074; 0.8138 0.1556 0.3586; 0.9201 0.1557 0.6155; 0.8198 0.1612 0.8666; 0.8575 0.4040 0.1655; 0.9127 0.3735 0.4149; 0.8634 0.3987 0.6616; 0.8820 0.4006 0.9140; 0.9255 0.6589 0.1121; 0.8142 0.6613 0.3656; 0.9238 0.6499 0.5950; 0.8306 0.6698 0.8591; 0.8497 0.8815 0.1694; 0.8872 0.8941 0.4240; 0.8716 0.8868 0.6866"}}, "notes_on_the_results": {"doubts": ["In PBEsol the band by the tetragonal structure falls into another phase, and has its top between two forms of that, so its top (53.5 meV per formula unit) isn't counted as this route's barrier.", "In r²SCAN+rVV10 the band with the layers changing roles passes through a structure 28 meV per formula unit below both polar states. The barrier that is given counts from the start, and the climb out of that structure is larger.", "In PET-MAD the free path passes through a structure 63 meV per formula unit below both polar states. The barrier that is given counts from the start, and the climb out of that structure is larger.", "On the free path HSE06 has only a point at the r²SCAN+rVV10 top, and is much lower there. Its own top may lie elsewhere on that path and be higher."]}, "run_times": ["tighter r²SCAN+rVV10 relaxations of the phases in our DFT code, 5 runs (95 atoms): 80 to 115 s each on 8 vCPUs (Intel Xeon).", "one route's r²SCAN+rVV10 relaxations and elastic bands in our DFT code, with starts and steps from PET-MAD, 3 runs (95 atoms): 885 to 5,255 s each on 8 vCPUs (AMD EPYC, Intel Xeon).", "a search for paths with PET-MAD, and its r²SCAN+rVV10 saddles in our DFT code, 2 runs (95 atoms): 1,593 to 1,940 s each on 16 vCPUs (AMD EPYC).", "r²SCAN+rVV10 single points in our DFT code, with a search for lower electronic states and Bader charges (95 atoms): 3,294 s on 8 vCPUs (AMD EPYC).", "the phases, bands and saddle relaxed again in r²SCAN, in our DFT code, with steps from PET-MAD (95 atoms): 3,591 s on 8 vCPUs (AMD EPYC).", "tighter r²SCAN relaxations of the phases in our DFT code (95 atoms): 235 s on 8 vCPUs (AMD EPYC).", "r²SCAN single points in our DFT code, with a search for lower electronic states (95 atoms): 2,009 s on 8 vCPUs (Intel Xeon).", "the phases, bands and saddle relaxed again in PBEsol, in our DFT code, with steps from PET-MAD (95 atoms): 5,153 s on 8 vCPUs (Intel Xeon).", "tighter PBEsol relaxations of the phases in our DFT code (95 atoms): 511 s on 8 vCPUs (Intel Xeon).", "PBEsol single points in our DFT code, with a search for lower electronic states (95 atoms): 275 s on 8 vCPUs (AMD EPYC).", "the phases, bands and saddle relaxed again in LDA, in our DFT code, with steps from PET-MAD (95 atoms): 7,709 s on 8 vCPUs (Intel Xeon).", "tighter LDA relaxations of the phases in our DFT code (95 atoms): 162 s on 8 vCPUs (AMD EPYC).", "LDA single points in our DFT code, with a search for lower electronic states (95 atoms): 425 s on 8 vCPUs (Intel Xeon).", "HSE06 single points in our DFT code, with a search for lower electronic states (95 atoms): 2,654 s on 16 vCPUs (AMD EPYC).", "r²SCAN+rVV10 single points in our DFT code, with a search for lower electronic states and Berry phases (95 atoms): 3,231 s on 8 vCPUs (AMD EPYC).", "r²SCAN single points in our DFT code, with a search for lower electronic states and Berry phases (95 atoms): 3,836 s on 8 vCPUs (AMD EPYC 9755).", "PBEsol single points in our DFT code, with a search for lower electronic states and Berry phases (95 atoms): 2,660 s on 8 vCPUs (Intel Xeon).", "LDA single points in our DFT code, with a search for lower electronic states and Berry phases (95 atoms): 1,506 s on 8 vCPUs (Intel Xeon).", "HSE06 single points in our DFT code, with a search for lower electronic states, 2 runs (95 atoms): 19 to 49 s each on one H100."]}